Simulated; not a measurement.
{"formula": "Zr3NiAl3Ge2", "space_group": "P-62m", "property": "Bader charges", "method": {"name": "r²SCAN, with Bader's analysis of the density", "program": "our DFT code", "known_error": "In our tests on over 100 crystals, our DFT code's and VASP's mean charges of an element differed by 0.01 e in the median, and by about 0.3 e at most, in perchlorates, where our DFT code's match a calculation with all the electrons."}, "notes": ["A Bader charge is not an oxidation state: in a salt it's usually smaller, and in an alloy it also counts how the atoms share the space.", "Our own script averages the atoms' charges, and gives any maximum of the density on a bond between two like atoms of a non-metal or metalloid to those atoms.", "Electrons between the atoms, as in an electride, count as an atom's unless the density has a maximum there."], "values": {"mean_charges_e": {"Zr": 1.37, "Ni": -3.06, "Al": 1.15, "Ge": -2.25}, "mean_basin_volumes_Å3": {"Zr": 15.2, "Ni": 23.7, "Al": 10.3, "Ge": 25.9}}, "structure": {"cell": {"a": 6.755, "c": 3.843}, "sites": [["Zr", "3f", 0.392, 0, 0], ["Ni", "1a", 0, 0, 0], ["Al", "3g", 0.7656, 0, 0.5], ["Ge", "2d", "1/3", "2/3", 0.5]], "relaxed_in": "r²SCAN", "starting_structure": "a calculated one from the Alexandria database"}, "ground_state": {"method": "r²SCAN", "program": "our DFT code", "energy_above_hull_meV_per_atom": 29, "magnetic_order": "none"}, "run_times": {"this_property": ["Our DFT code, r²SCAN single point with Bader charges (9 atoms, 832 k-points): 49 s on 4 vCPUs (AMD EPYC)."]}}